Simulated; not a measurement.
{"formula": "LaNi", "space_group": "Cmcm", "property": "relaxed structure and ground state", "method": {"name": "MS2", "program": "VASP 6.6.1", "in_general": "The crystal is relaxed with density functional theory in VASP, a plane-wave PAW code, using MS2, a meta-GGA functional, with spin. DFT starts from a learned potential's guess (PET-MAD or PET-OMat) where that lies near the starting structure, and from the starting structure too where the guess goes far. A few collinear magnetic orders are tried wherever a moment survives, and the relaxation keeps the starting symmetry unless such an order lowers it. All this is at 0 K, for perfectly ordered crystals, without zero-point energy, spin–orbit coupling, a Hubbard U or long-range dispersion forces. VASP gives the energies, forces and stresses, and our own optimiser moves the atoms and the cell, with the stress corrected for the finite cutoff. In our tests, runs on one structure settled in states up to 0.17 eV per atom apart, and volumes were up to 8% too small."}, "structure": {"cell": {"a": 3.805, "b": 10.727, "c": 4.312}, "sites": [["La", "4c", 0, 0.1345, 0.25], ["Ni", "4c", 0, 0.4292, 0.25]], "relaxed_in": "MS2", "starting_structure": "a calculated one from the Materials Project", "before_relaxation": {"space_group": "Cmcm", "cell": {"a": 3.81, "b": 10.904, "c": 4.363}, "sites": [["La", "4c", 0, 0.1335, 0.25], ["Ni", "4c", 0, 0.4272, 0.25]]}}, "values": {"volume_Å3_per_atom": 22.0, "density_g_per_cm3": 7.46, "formation_energy_eV_per_atom": -0.211, "band_gap_eV": 0.0, "magnetic_order": "none"}, "notes_on_the_results": {"notes": ["Relaxed LaNi: space group Cmcm, 4 atoms in the primitive cell, 22.00 Å³ per atom, 7.46 g/cm³", "Neighbours: La has 7 Ni (2 at 2.91, 4 at 2.96 and 1 at 3.16 Å) and 8 La (2 at 3.60, 4 at 3.80 and 2 at 3.81 Å). Ni has 2 Ni at 2.64 Å (110° apart) and 7 La (2 at 2.91, 4 at 2.96 and 1 at 3.16 Å).", "Formation energy: −0.211 eV per atom, from double hcp La (space group P6_3/mmc) and ferromagnetic fcc Ni (space group Fm-3m).", "Magnetism: no moments. No lower state came from starting with parallel or opposed spins.", "Band gap (MS2): none, so it is a metal. The density of states at the Fermi level, averaged over about 0.1 eV, is 0.78 per eV per atom."]}, "run_times": {"this_calculation": ["VASP, MS2 single point, 9 runs (light settings): from 4.0 min (4 atoms, 75 k-points, spin-polarised) to 72 min (8 atoms, 144 k-points, spin-polarised) on 4 vCPUs (AMD EPYC), summing to 2.3 h.", "VASP, MS2 single point, 2 runs (8 atoms, 144 k-points, spin-polarised, light settings): 9.3 to 13 min each on 16 vCPUs (AMD EPYC).", "The learned potential PET-OMat, finite-difference Hessian to precondition DFT's relaxation, 2 runs (4 atoms): 6 to 9 s each on 4 vCPUs (AMD EPYC).", "VASP, MS2 relaxation, 2 runs (4 atoms): 9.6 min (216 k-points, 5 steps) and 22 min (1,200 k-points, 4 steps) on 16 vCPUs (AMD EPYC).", "VASP, MS2 single point with band energies (4 atoms, 480 k-points, bands at 238 k-points): 8.8 min on 16 vCPUs (AMD EPYC).", "Together these used 26 vCPU-hours."]}}